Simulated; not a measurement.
{"formula": "C6H6ClCuNO3", "space_group": "P-1", "property": "magnetic ground state among collinear orders", "method": {"name": "r²SCAN+rVV10", "program": "dft", "known_error": "On insulators without a U in our tests, it told rightly whether a magnet has a net moment or is an antiferromagnet in 124 of 135, missed measured ordered moments by 0.4 μB on average, and gave an order to 9 of 22 that really have none. Its competing phases and elements may have used any of our builds. Put on one zero, their energies agreed within 0.13 meV per atom in nine of ten, but about one magnetic run in fifty ended in another state."}, "notes": ["The moments are spins alone, and a site's is that within a sphere whose radius is about 0.4 of its atom's shortest bond.", "A label such as N2 counts that element's sites, in the structure's order.", "r²SCAN binds monovalent Cu in oxides too weakly against divalent Cu and the metal, by about 0.1 eV for each Cu atom in our test against measurement. So it makes Cu₂O unstable against CuO and Cu, though the real one is stable. r²SCAN binds monovalent Cu in halides too weakly against divalent Cu and the metal, by 0.3 to 0.5 eV for each Cu atom in our tests against measurement. So it makes the real CuCl, CuBr and CuI unstable, and halides with less Cu too stable.", "Without a U, the gap in r²SCAN+rVV10 of a compound with moments on an open d shell can be several times too narrow."], "caution": "Some of these results are doubtful; see the notes after them.", "values": {"magnetic_order": "antiferromagnetic", "kind_of_order_is_decided_in_this_method": true, "net_moment_μB_per_formula_unit": 0.0, "site_moments_μB": {"N2": [0.05, -0.05], "N1": [0.05, -0.05], "Cu1": [0.71, -0.71], "Cu2": [0.62, -0.62], "O4": [0.05, -0.05], "O2": [0.06, -0.06], "O6": [0.03, -0.03], "Cl1": [0.09, -0.09], "Cl2": [0.06, -0.06]}, "list_of_orders": [{"order": "spins opposed in all of the Cu2–Cu2 pairs at 3.64 Å, all at 3.66 Å, all of the Cu1–Cu1 pairs at 3.95 Å, all of the Cu1–Cu2 pairs at 5.06 Å and none of the Cu1–Cu1 pairs at 8.67 Å", "energy_meV_per_magnetic_atom": -1.5}, {"order": "the ground state's order (spins opposed in all of the Cu2–Cu2 pairs at 3.64 Å, all at 3.66 Å, all of the Cu1–Cu1 pairs at 3.95 Å, all of the Cu1–Cu2 pairs at 5.06 Å and all of the Cu1–Cu1 pairs at 8.67 Å)", "energy_meV_per_magnetic_atom": -1.4}, {"order": "spins opposed in all of the Cu2–Cu2 pairs at 3.64 Å, none at 3.66 Å, none of the Cu1–Cu1 pairs at 3.95 Å, none of the Cu1–Cu2 pairs at 5.06 Å and none of the Cu1–Cu1 pairs at 8.67 Å", "energy_meV_per_magnetic_atom": -1.2}, {"order": "parallel spins", "energy_meV_per_magnetic_atom": 0}]}, "structure": {"cell": {"a": 7.304, "b": 9.684, "c": 11.587, "alpha": 110.93, "beta": 103.81, "gamma": 97.27}, "sites": [["N", "2i", 0.2682, 0.3885, 0.1144], ["N", "2i", 0.228, 0.6071, 0.8782], ["H", "2i", 0.2192, 0.1636, 0.7016], ["H", "2i", 0.1877, 0.174, 0.5663], ["H", "2i", 0.1847, 0.1787, 0.9614], ["H", "2i", 0.1618, 0.0339, 0.1012], ["H", "2i", 0.1524, 0.521, 0.5611], ["H", "2i", 0.1447, 0.4038, 0.7183], ["H", "2i", 0.3356, 0.9571, 0.8825], ["H", "2i", 0.3533, 0.5894, 0.277], ["H", "2i", 0.3414, 0.4623, 0.4295], ["H", "2i", 0.3088, 0.8197, 0.0276], ["H", "2i", 0.522, 0.0659, 0.6346], ["H", "2i", 0.5097, 0.1688, 0.5538], ["Cu", "2i", 0.1456, 0.8784, 0.3957], ["Cu", "2i", 0.2495, 0.4989, 0.9971], ["C", "2i", 0.2181, 0.236, 0.0655], ["C", "2i", 0.2049, 0.1569, 0.1428], ["C", "2i", 0.2725, 0.8285, 0.6232], ["C", "2i", 0.1886, 0.5922, 0.6634], ["C", "2i", 0.1839, 0.5256, 0.7505], ["C", "2i", 0.2464, 0.7494, 0.7103], ["C", "2i", 0.2471, 0.2379, 0.276], ["C", "2i", 0.2332, 0.1573, 0.3636], ["C", "2i", 0.2896, 0.8342, 0.8432], ["C", "2i", 0.3125, 0.467, 0.2426], ["C", "2i", 0.3047, 0.3955, 0.3263], ["C", "2i", 0.2761, 0.7594, 0.9237], ["O", "2i", 0.1265, 0.1245, 0.6144], ["O", "2i", 0.1539, 0.7686, 0.5081], ["O", "2i", 0.4076, 0.9435, 0.6709], ["O", "2i", 0.1404, 1.0198, 0.3091], ["O", "2i", 0.3131, 0.2314, 0.4838], ["O", "2i", 0.4, 0.8584, 0.3851], ["Cl", "2i", 0.0446, 0.6715, 0.1364], ["Cl", "2i", 0.4535, 0.3247, 0.8692]], "relaxed_in": "r²SCAN+rVV10", "starting_structure": "a measured one from the Crystallography Open Database"}, "ground_state": {"method": "r²SCAN+rVV10", "program": "dft", "energy_above_hull_meV_per_atom": 192}, "notes_on_the_results": {"notes": ["By their coarse meshes of k-points, the list's energies can be several meV off.", "The crystal's relaxation moved far from the starting structure.", "Its volume ends 8% smaller and its cell's b ends 8% shorter than in the measured structure from which it began.", "Spins are opposed in all of the Cu2–Cu2 pairs at 3.64 Å and in all at 3.66 Å. The spins form alternating (1 0 −1) layers, 3.4 Å apart.", "This is the lowest state found from 40 collinear starts. The list's distances and energies, per Cu, are from rougher runs with fewer k-points, on the structure relaxed from parallel spins. With the two compared states relaxed and with the full k-points, this state lies 1.5 meV per Cu below parallel spins. The list leaves out further states, from −1.2 up."]}}